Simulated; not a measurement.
{"formula": "Ba5Nb4O15", "space_group": "P-3m1", "property": "relaxed structure and formation energy", "method": {"name": "r²SCAN", "program": "dft", "known_error": "On oxides and halides in our tests, it missed measured formation enthalpies by 0.07 eV per atom and volumes by 1% on average. Its competing phases and elements may have used one too. Put on one zero, their energies agreed within 0.13 meV per atom in nine of ten, but about one magnetic run in fifty ended in another state."}, "notes": ["A learned potential took the relaxation's first steps, and DFT finished it. No distortion of lower symmetry was looked for, except any that an order of spins or orbitals brings, so the crystal may be unstable against one.", "The hull is built from a list of measured and predicted phases of these elements, in the same method. Most of those were relaxed by a learned potential and then loosely by DFT, which in a few left the potential's cell as it was.", "In our tests the cohesive energies of 22 transition metals missed by 0.4 eV per atom on average, and a compound carries its elements' errors in proportion.", "A label such as Ba1 counts that element's sites, in the structure's order.", "The formation energy is relative to bcc Ba, bcc Nb and O₂ molecules.", "Our list of phases has no other structure of this formula, so none was compared.", "In a wide-gap oxide of Ti, V, Nb, Ta, Mo or W, the gap in r²SCAN is typically 0 to 15% below the measured edge of absorption, by our tests."], "values": {"formation_energy_eV_per_atom": -3.21, "energy_above_hull_meV_per_atom": 0, "cohesive_energy_eV_per_atom": 6.48, "band_gap_eV": 3.21, "gap_is_direct": false, "least_direct_gap_eV": 3.23, "density_g_per_cm3": 6.24, "volume_Å3_per_atom": 14.41, "magnetic_order": "none", "dimensions_of_bonding": 3, "is_polar": false, "nearest_neighbours_Å": {"Nb–O": 1.84, "Ba–O": 2.72}, "neighbours": {"Ba1 and Ba2": "12 O at 2.72 to 2.98 Å [BaO₁₂ cuboctahedron]", "Ba3": "12 O (3 at 2.76, 6 at 2.95 and 3 at 3.25 Å) [BaO₁₂ anticuboctahedron]", "Nb1": "6 O (3 at 1.84 and 3 at 2.26 Å) [NbO₆ octahedron, uneven bonds, angles 82 to 101°]", "Nb2": "6 O (3 at 1.94 and 3 at 2.09 Å) [NbO₆ octahedron, angles 88 to 95°]", "O1": "2 Nb at 2.09 Å (180° apart) and 4 Ba (2 at 2.91 and 2 at 2.98 Å)", "O2": "1 Nb at 1.84 Å and 4 Ba (1 at 2.72, 1 at 2.76 and 2 at 2.95 Å)", "O3": "2 Nb at 1.94 and 2.26 Å (171° apart) and 4 Ba (1 at 2.84, 2 at 2.91 and 1 at 3.25 Å)"}, "shortest_distances_of_other_pairs_Å": {"Ba–Nb": 3.57, "Ba–Ba": 3.75}, "lowest_mixture_of_other_formulas": [{"formula": "Ba3Nb2O8", "space_group": "R-3m", "share_of_atoms": 0.542, "formation_energy_eV_per_atom": -3.161, "structure_is_from": "the Materials Project"}, {"formula": "Ba2Nb2O7", "space_group": "Cmc2_1", "share_of_atoms": 0.458, "formation_energy_eV_per_atom": -3.176, "structure_is_by_analogy": true}], "energy_above_that_mixture_meV_per_atom": -42}, "measured": ["Measured at 298 K: a = 5.795 Å and c = 11.788 Å (Hojamberdiev et al., Dalton Transactions, 2016; COD 7039788). The relaxed volume is 0.9% larger. In the measured cell, the relaxed fractional coordinates put every atom within 0.03 Å of its measured place.", "The measured optical gap is 3.91 eV, at an unstated temperature, from the onset of diffuse reflectance, on a powder, taken here to be of the form with space group P-3m1 (Miseki et al., Energy & Environmental Science, 2009).", "The measured static permittivity is 42, corrected for porosity, at room temperature, by microwave dielectric resonance, on a polycrystal (Jawahar, thesis, 2002).", "Measured: band gap 3.59 eV (powder, UV-vis diffuse reflectance).", "Measured: band gap 3.8 eV.", "Measured: band gap 3.85 eV (layered perovskite).", "Measured: smallest direct gap 3.9 eV (powder, diffuse reflectance).", "Measured: volume 14.28 Å³/atom (298 K, diffraction)."], "structure": {"cell": {"a": 5.812, "c": 11.82}, "sites": [["Ba", "1a", 0, 0, 0], ["Ba", "2d", "1/3", "2/3", 0.2084], ["Ba", "2d", "1/3", "2/3", 0.5708], ["Nb", "2c", 0, 0, 0.3169], ["Nb", "2d", "1/3", "2/3", 0.8949], ["O", "3e", 0.5, 0, 0], ["O", "6i", 0.1634, 0.8366, 0.387], ["O", "6i", 0.1697, 0.8303, 0.8082]], "relaxed_in": "r²SCAN", "before_relaxation": {"source": "a measured one from the Crystallography Open Database", "space_group": "P-3m1", "cell": {"a": 5.795, "c": 11.788}, "sites": [["Ba", "1a", 0, 0, 0], ["Ba", "2d", "1/3", "2/3", 0.2086], ["Ba", "2d", "1/3", "2/3", 0.5728], ["Nb", "2c", 0, 0, 0.3187], ["Nb", "2d", "1/3", "2/3", 0.8959], ["O", "3e", 0.5, 0, 0], ["O", "6i", 0.163, 0.837, 0.3858], ["O", "6i", 0.1707, 0.8293, 0.8065]]}}, "notes_on_the_results": {"notes": ["Through its 12 O, Ba1 shares faces with 6 Ba and 8 Nb, and corners with 12 Ba. Through its 12 O, Ba2 shares faces with 7 Ba and 7 Nb, and corners with 9 Ba. Through its 12 O, Ba3 shares faces with 7 Ba and 4 Nb, and corners with 9 Ba and 3 Nb. Through its 6 O, Nb1 shares faces with 7 Ba, and corners with 3 Ba and 3 Nb (Nb–O–Nb 171°). Through its 6 O, Nb2 shares faces with 8 Ba, and corners with 6 Nb (Nb–O–Nb 171 to 180°).", "The relaxed crystal is itself among the listed phases, one from the Materials Project, and the Materials Project or the COD lists a sample in its space group.", "No moments survive from a start with parallel spins.", "The band gap is indirect, from A to Γ. At their nearest, the two edges' k-points lie 0.27 Å⁻¹ apart. The least direct gap lies at Γ."]}, "run_times": {"relaxation_and_ground_state": ["r²SCAN single point, 2 runs (24 atoms): 16 s (36 k-points, spin-polarised) and 17 s (196 k-points) on 4 vCPUs (Intel Xeon 6975P-C).", "r²SCAN relaxation (24 atoms, 36 k-points, 5 steps): 10 s on 4 vCPUs (AMD EPYC 9R45).", "r²SCAN single point with band energies, 2 runs (24 atoms, 36 k-points): 9 s (bands at 46 k-points) and 9 s (bands at 24 k-points) on 16 vCPUs.", "Together these used 7.7 vCPU-minutes."]}}